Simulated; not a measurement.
{"formula": "Ba4Au3Ge20", "space_group": "Pm-3n", "property": "sound speeds, the Debye temperature, and rough estimates of the thermal conductivity", "method": {"name": "Christoffel's equation for sound, starting from the crystal as relaxed in PBE", "program": "dft", "run_in": "PBE", "by_quantity": ["Debye temperature, longitudinal speed of sound, transverse speed of sound: PBE, from the elastic constants"], "in_general": "The elastic constants, from strained cells in the ground state's own method, give the speeds and the Debye temperature. Cahill's model gives the conductivity of a glass, and Slack's formula a rough one for the crystal, with no scattering calculated and the anharmonicity guessed from Poisson's ratio. In our test on 51 measured crystals, with r²SCAN's elastic constants, Slack's was typically off by a factor of 2.6, either way. The ground state's own program gives the stresses. Our own scripts fit the elastic constants to them, and apply the published formulas."}, "caution": "Some of these results are doubtful; see the notes after them.", "structure": {"cell": {"a": 10.967}, "sites": [["Ba", "2a", 0, 0, 0], ["Ba", "6c", 0.25, 0, 0.5], ["Au", "6d", 0.25, 0.5, 0], ["Ge", "16i", 0.1831, 0.1831, 0.1831], ["Ge", "24k", 0, 0.1167, 0.3091]], "relaxed_in": "PBE", "starting_structure": "a calculated one from the Materials Project"}, "values": {"longitudinal_sound_speed_of_a_polycrystal_in_km/s": 3.64, "shear_sound_speed_of_a_polycrystal_in_km/s": 1.86, "Debye_mean_of_the_sound_speeds_in_km/s": 2.07, "highest_sound_speed_in_any_direction_in_km/s": 3.75, "lowest_sound_speed_in_any_direction_in_km/s": 1.64, "acoustic_impedance_of_a_polycrystal_in_MRayl": 23.7, "Debye_temperature_from_the_elastic_constants_in_K": 213, "least_lattice_thermal_conductivity_at_300_K_by_Cahill's_model_in_W/(m_K)": 0.47, "lattice_thermal_conductivity_at_300_K_by_Slack's_formula_in_W/(m_K)": null}, "notes_on_the_results": {"notes": ["Sound, from the elastic constants by the DFT code's PBE: in a polycrystal 3.64 km/s lengthwise and 1.86 in shear, from a bulk modulus of 56.3 GPa, a shear modulus of 22.5 GPa and a density of 6.53 g/cm³. Its acoustic impedance is 23.7 MRayl.", "The three waves' speeds in km/s are 3.50, 2.01 and 2.01 along a. Over all directions they range from 1.64 to 3.75.", "Debye temperature: 213 K, from a mean speed of 2.07 km/s, which is over the single crystal's directions and weights the slowest waves most.", "Cahill's model gives 0.47 W/(m K) at 300 K for the conductivity that its lattice would have as a glass, which is roughly the least that it could have.", "In PBE it is a metal, whose electrons carry and scatter heat, so Slack's estimate is left out.", "A strain moves atoms by up to 0.11 Å, so a constant may depend on the strain's size."]}, "run_times": {"this_calculation": ["PBE relaxation in a fixed cell for the elastic constants, 4 runs (54 atoms, 7×7×7 k-mesh): from 11 min to 18 min (both of those: 7 steps) on 32 vCPUs, summing to 63 min.", "PBE relaxation in a fixed cell for the elastic constants, 3 runs (54 atoms, 7×7×7 k-mesh): from 85 s (2 steps) to 2.2 min (3 steps) on 16 vCPUs, summing to 5.7 min.", "PBE single point for the elastic constants (54 atoms, 7×7×7 k-mesh): 68 s on 16 vCPUs (AMD EPYC).", "Together these used 35 vCPU-hours."]}}